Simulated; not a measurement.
{"material": "amorphous SiO₂/largely crystalline HfO₂ with an oxide layer of 50% Mo and 50% P", "family": "dipole layers between amorphous silica and largely crystalline hafnia", "design": {"dopant": "Mo", "codopant": "P", "share": 50}, "added_cations_1e14_per_cm2": {"Mo": 3.63, "P": 3.63}, "method": "Learned potentials made this structure. NEP89 quenched the two films, and PET-MAD relaxed them, and then, with every mass set to 25 u, melted the middle of the stack at 5000 K, held it at 3200 K for 4.5 ps, cooled it to 1400 K in 9 ps and then to 100 K, and relaxed it. r²SCAN at 500 eV (PAW, Γ point, dipole correction) then relaxed it for up to 12 steps, towards 0.12 eV/Å. Atoms tagged 0 stayed where the potentials put them, and those tagged 2 moved as one body. The undoped stacks' and crystalline oxides' values were calculated beforehand in the DFT code, with the same PAW files. A threshold shift is the vacuum step of a blank, which is the same stack with a layer of HfO₂, less this stack's. In trials with P alone, no chain of bonds joined the silica to the hafnia in 3 of 16 cells. The shift of such a cell is that of two separate faces with the oxide between them, and not of a bonded gate stack.", "check_against_measurements": "This method missed its check: for six elements, differences between mean shifts were 0.32 V off, where 0.25 was allowed and predicting no change gives 0.44. That supports a large change's direction, and not its size. The other quantities are unchecked. No measured shift was compared for Mo. No measured shift was compared for P.", "limits": "There is no silicon channel, gate metal or fixed charge, and the layer was put at the interface by hand. The potentials have no explicit long-range electrostatics. PET-MAD's energies favour large dipoles more than r²SCAN's do, so it probably exaggerates differences between layers. The slab's free faces can set its gap. The melt's height is fixed by an assumed volume for each oxide, which the added thickness mostly repeats.", "note": "This is one small glass. Its step scatters from glass to glass by 0.6 to 1.2 V, depending on the layer, so only the mean of many is a prediction. A state's shares are as the DFT code divides it among the atoms, and another division would give other shares.", "zero_of_the_shifts": "The blank only adds HfO₂ to HfO₂, which should shift nothing, yet its vacuum step lies 0.26 ± 0.05 V from that of the stack with no layer, for an unknown cause. So the zero of these shifts is unsure by about that much, and those from the blank were mostly more negative than the measured ones.", "threshold_shift_of_all_cells_V": {"mean": -0.335, "standard_error": 0.084, "cells": 124, "mean_from_the_stack_with_no_layer": -0.061}, "r2SCAN": {"vacuum_step_hafnia_less_silica_eV": -0.567, "slab_gap_eV": 1.931, "highest_filled_state_shares": {"O": 0.96, "Si": 0.0, "Hf": 0.04, "P": 0.0, "Mo": 0.0}, "lowest_empty_state_shares": {"O": 0.39, "Si": 0.01, "Hf": 0.01, "P": 0.0, "Mo": 0.58}, "threshold_shift_V": -0.349, "largest_force_left_eV_per_angstrom": 0.061, "dopants": {"Mo": {"effective_coordination_number": 4.08, "oxygen_bond_angstrom": 1.806, "share_of_its_oxygens_on_Si": 0.32, "share_of_its_oxygens_on_Hf": 0.37}, "P": {"effective_coordination_number": 3.96, "oxygen_bond_angstrom": 1.534, "share_of_its_oxygens_on_Si": 0.25, "share_of_its_oxygens_on_Hf": 0.62}}, "Si_O_Si_bridges": 43, "oxygens_on_one_Si": 10, "O_O_bonds": 0}, "structure_from_the_learned_potentials": {"cell_angstrom": [10.5, 10.5, 31.0], "elements": "O O O O O O O O O O Si O O Si O Si O Si Si Si O O Si O Si Si O O O O O O O O O Si Si Si Si O O O O Si Si Si Si O O O O O O Si O Si Si Si O Si Si O O O Si O O O O O O O O O Hf O O Hf O O O O Hf Hf O Hf Hf O O O O O O O Hf Hf Hf O O O Hf O O O O Hf O O O O O Hf Hf O O O O Hf O O O Hf Hf O O Hf Hf O O O Hf O Hf O O Hf Hf O Hf O Hf O O O O O O P Mo P Mo O O O O O P O O O O O P O O O O O O O O Mo O Mo", "tags": "111111010110011001101100110001111110100000001100101011010100010101000000212212122222111121121111122112211112221212222211212122112222211111212211111111111111111111111111111111", "positions_angstrom": [[1.801, 4.942, 11.793], [4.978, 7.628, 17.912], [9.705, 0.012, 11.036], [1.451, 0.428, 9.905], [10.314, 4.429, 13.48], [0.818, 2.481, 11.645], [4.453, 9.65, 6.951], [8.266, 0.163, 13.321], [8.537, 1.467, 6.502], [8.031, 6.703, 13.549], [3.307, 5.428, 12.155], [7.376, 3.233, 5.19], [0.946, 4.693, 7.191], [3.242, 0.596, 12.299], [5.997, 0.087, 10.773], [6.876, 3.673, 9.113], [5.668, 2.308, 6.714], [5.455, 9.348, 11.666], [1.723, 1.954, 10.391], [7.638, 4.477, 6.23], [7.472, 4.739, 10.151], [6.967, 2.127, 9.592], [7.037, 1.801, 5.975], [3.736, 7.984, 9.01], [7.048, 10.006, 14.177], [10.482, 10.322, 9.652], [4.227, 7.091, 6.603], [0.634, 2.072, 6.783], [2.06, 8.692, 7.085], [6.291, 7.927, 20.572], [3.864, 9.711, 11.795], [4.012, 5.956, 10.789], [7.825, 8.738, 11.68], [9.892, 4.266, 10.872], [9.104, 6.641, 11.066], [10.15, 5.696, 7.215], [8.676, 7.473, 12.341], [1.544, 3.213, 7.521], [5.978, 0.838, 9.362], [6.539, 0.26, 5.598], [0.088, 8.867, 8.917], [5.784, 6.479, 8.58], [7.687, 3.846, 7.728], [4.573, 2.698, 7.84], [2.891, 6.003, 15.015], [4.791, 7.031, 9.807], [0.469, 8.68, 7.335], [9.09, 5.178, 6.09], [3.156, 6.437, 13.461], [5.279, 3.87, 8.755], [5.568, 7.938, 10.887], [10.352, 9.984, 6.559], [3.155, 1.742, 11.133], [9.003, 9.758, 12.224], [9.738, 0.863, 8.69], [0.485, 4.019, 12.006], [5.798, 6.813, 6.973], [8.977, 5.352, 10.159], [4.536, 1.378, 8.796], [9.944, 0.983, 7.089], [3.575, 8.362, 7.421], [9.893, 8.508, 12.812], [6.461, 5.6, 6.144], [7.52, 8.815, 15.198], [6.073, 9.755, 6.814], [1.494, 0.899, 16.613], [9.519, 5.755, 8.708], [6.605, 8.215, 6.662], [3.15, 3.108, 7.18], [6.627, 10.364, 8.23], [1.504, 2.949, 9.108], [10.481, 7.232, 6.818], [4.67, 1.411, 23.993], [1.837, 0.232, 13.022], [1.168, 8.132, 25.383], [1.165, 9.386, 23.8], [7.982, 1.486, 16.889], [6.416, 5.548, 24.282], [4.214, 1.454, 13.38], [1.17, 6.661, 23.995], [6.416, 4.173, 25.753], [8.164, 9.388, 23.8], [9.917, 5.55, 24.283], [4.669, 2.881, 25.384], [2.838, 3.315, 20.751], [1.316, 9.48, 21.663], [6.287, 6.581, 19.146], [5.556, 0.673, 17.194], [8.167, 6.664, 23.993], [5.692, 5.146, 17.663], [0.97, 5.259, 19.732], [1.17, 4.135, 23.803], [4.964, 2.783, 18.644], [6.203, 6.263, 15.276], [10.059, 1.584, 16.804], [1.7, 3.371, 19.079], [3.861, 1.479, 20.58], [2.919, 1.733, 25.81], [2.917, 4.174, 25.761], [4.6, 5.752, 20.12], [8.052, 4.338, 21.664], [9.912, 1.735, 25.81], [2.919, 6.985, 25.811], [6.349, 5.207, 22.164], [5.317, 2.593, 21.319], [3.441, 0.532, 17.148], [2.011, 2.905, 14.014], [6.417, 9.425, 25.758], [8.168, 1.416, 23.984], [4.667, 6.663, 23.991], [8.58, 10.186, 19.815], [9.915, 0.298, 24.283], [4.539, 4.352, 21.671], [6.416, 6.982, 25.81], [9.917, 6.984, 25.809], [4.673, 9.388, 23.798], [4.664, 4.136, 23.802], [2.917, 0.299, 24.283], [3.183, 8.337, 21.283], [10.065, 0.075, 22.172], [1.166, 1.411, 24.0], [5.086, 9.15, 21.492], [4.669, 8.132, 25.382], [9.824, 10.158, 17.664], [2.918, 9.426, 25.752], [8.167, 2.882, 25.379], [8.263, 0.62, 21.52], [2.844, 0.348, 22.001], [8.167, 4.14, 23.797], [6.422, 1.732, 25.807], [8.166, 8.133, 25.384], [9.916, 4.176, 25.754], [6.42, 0.296, 24.282], [2.947, 5.54, 22.19], [0.803, 7.541, 21.169], [2.608, 6.567, 20.542], [9.937, 6.385, 20.229], [9.595, 8.049, 19.083], [1.167, 2.884, 25.387], [2.732, 1.528, 18.856], [2.918, 5.546, 24.287], [9.912, 9.426, 25.755], [8.388, 2.5, 21.127], [0.05, 2.559, 18.476], [2.928, 4.229, 17.755], [3.758, 2.382, 16.016], [0.602, 9.916, 19.812], [10.439, 4.768, 15.018], [7.69, 6.95, 15.529], [6.562, 1.472, 16.372], [3.66, 2.984, 14.232], [3.257, 7.173, 16.093], [4.776, 10.33, 20.008], [1.306, 5.535, 15.185], [9.337, 5.718, 15.495], [8.012, 5.56, 19.921], [3.503, 7.704, 17.559], [9.653, 5.461, 22.01], [5.892, 9.421, 13.231], [10.304, 0.778, 14.908], [3.855, 4.722, 15.328], [6.138, 2.952, 16.172], [9.795, 9.58, 19.051], [6.512, 0.827, 14.955], [3.216, 10.331, 15.271], [3.059, 9.147, 17.66], [10.399, 3.503, 15.831], [2.626, 6.913, 18.505], [6.454, 0.066, 22.163], [4.127, 4.149, 12.797], [0.953, 8.775, 15.141], [1.394, 10.37, 14.847], [7.643, 6.981, 17.319], [4.661, 3.796, 17.311]]}, "structure_after_r2SCAN": {"cell_angstrom": [10.5, 10.5, 31.0], "elements": "O O O O O O O O O O Si O O Si O Si O Si Si Si O O Si O Si Si O O O O O O O O O Si Si Si Si O O O O Si Si Si Si O O O O O O Si O Si Si Si O Si Si O O O Si O O O O O O O O O Hf O O Hf O O O O Hf Hf O Hf Hf O O O O O O O Hf Hf Hf O O O Hf O O O O Hf O O O O O Hf Hf O O O O Hf O O O Hf Hf O O Hf Hf O O O Hf O Hf O O Hf Hf O Hf O Hf O O O O O O P Mo P Mo O O O O O P O O O O O P O O O O O O O O Mo O Mo", "tags": "111111010110011001101100110001111110100000001100101011010100010101000000212212122222111121121111122112211112221212222211212122112222211111212211111111111111111111111111111111", "positions_angstrom": [[1.844, 4.913, 11.743], [5.149, 7.631, 17.812], [9.737, 0.038, 11.028], [1.474, 0.421, 9.867], [10.4, 4.426, 13.46], [0.855, 2.454, 11.642], [4.453, 9.65, 6.951], [8.321, 0.146, 13.307], [8.537, 1.467, 6.502], [8.192, 6.683, 13.531], [3.35, 5.398, 12.108], [7.376, 3.233, 5.19], [0.946, 4.693, 7.191], [3.311, 0.591, 12.246], [6.047, 0.078, 10.765], [6.876, 3.673, 9.113], [5.668, 2.308, 6.714], [5.499, 9.331, 11.642], [1.744, 1.941, 10.374], [7.638, 4.477, 6.23], [7.492, 4.735, 10.151], [6.965, 2.128, 9.584], [7.037, 1.801, 5.975], [3.736, 7.984, 9.01], [7.104, 9.97, 14.148], [10.497, 10.326, 9.642], [4.227, 7.091, 6.603], [0.634, 2.072, 6.783], [2.06, 8.692, 7.085], [6.433, 7.925, 20.49], [3.912, 9.695, 11.746], [4.031, 5.95, 10.748], [7.913, 8.708, 11.672], [9.915, 4.222, 10.86], [9.213, 6.614, 11.058], [10.15, 5.696, 7.215], [8.806, 7.468, 12.32], [1.544, 3.213, 7.521], [5.978, 0.838, 9.362], [6.539, 0.26, 5.598], [0.088, 8.867, 8.917], [5.784, 6.479, 8.58], [7.687, 3.846, 7.728], [4.573, 2.698, 7.84], [3.017, 5.971, 14.959], [4.802, 7.037, 9.795], [0.469, 8.68, 7.335], [9.09, 5.178, 6.09], [3.221, 6.413, 13.4], [5.279, 3.87, 8.755], [5.616, 7.925, 10.861], [10.352, 9.984, 6.559], [3.191, 1.735, 11.082], [9.068, 9.755, 12.214], [9.738, 0.863, 8.69], [0.53, 3.999, 11.982], [5.798, 6.813, 6.973], [9.008, 5.327, 10.162], [4.536, 1.378, 8.796], [9.944, 0.983, 7.089], [3.575, 8.362, 7.421], [10.003, 8.528, 12.774], [6.461, 5.6, 6.144], [7.591, 8.787, 15.163], [6.073, 9.755, 6.814], [1.652, 0.89, 16.5], [9.519, 5.755, 8.708], [6.605, 8.215, 6.662], [3.15, 3.108, 7.18], [6.627, 10.364, 8.23], [1.504, 2.949, 9.108], [10.481, 7.232, 6.818], [4.851, 1.398, 23.879], [1.912, 0.217, 12.96], [1.349, 8.119, 25.268], [1.346, 9.373, 23.685], [8.138, 1.421, 16.759], [6.598, 5.534, 24.168], [4.31, 1.43, 13.296], [1.351, 6.648, 23.881], [6.597, 4.16, 25.638], [8.345, 9.375, 23.686], [10.099, 5.536, 24.168], [4.851, 2.867, 25.27], [3.008, 3.304, 20.655], [1.494, 9.46, 21.564], [6.45, 6.581, 19.072], [5.709, 0.666, 17.173], [8.348, 6.65, 23.878], [5.822, 5.146, 17.598], [1.144, 5.242, 19.622], [1.352, 4.122, 23.688], [5.137, 2.764, 18.58], [6.349, 6.186, 15.232], [10.217, 1.542, 16.747], [1.853, 3.348, 19.005], [4.036, 1.482, 20.473], [3.101, 1.72, 25.696], [3.098, 4.161, 25.647], [4.774, 5.732, 20.018], [8.229, 4.326, 21.557], [10.094, 1.721, 25.696], [3.101, 6.971, 25.696], [6.529, 5.197, 22.054], [5.499, 2.582, 21.216], [3.59, 0.51, 17.082], [2.121, 2.886, 13.991], [6.598, 9.411, 25.644], [8.349, 1.403, 23.87], [4.849, 6.65, 23.877], [8.771, 10.193, 19.72], [10.096, 0.285, 24.169], [4.724, 4.342, 21.571], [6.598, 6.969, 25.695], [10.099, 6.971, 25.694], [4.855, 9.374, 23.683], [4.846, 4.122, 23.687], [3.098, 0.285, 24.168], [3.349, 8.318, 21.183], [10.248, 0.066, 22.061], [1.348, 1.398, 23.885], [5.241, 9.167, 21.391], [4.85, 8.119, 25.268], [10.008, 10.117, 17.566], [3.099, 9.412, 25.637], [8.349, 2.869, 25.264], [8.444, 0.618, 21.43], [3.028, 0.336, 21.89], [8.349, 4.127, 23.682], [6.603, 1.718, 25.693], [8.348, 8.12, 25.269], [10.097, 4.163, 25.64], [6.601, 0.282, 24.168], [3.128, 5.524, 22.078], [0.965, 7.529, 21.066], [2.774, 6.553, 20.448], [10.113, 6.363, 20.129], [9.755, 8.033, 18.993], [1.349, 2.871, 25.273], [2.887, 1.513, 18.756], [3.1, 5.533, 24.173], [10.094, 9.412, 25.641], [8.58, 2.491, 21.027], [0.208, 2.507, 18.414], [3.086, 4.173, 17.666], [3.933, 2.337, 15.93], [0.786, 9.886, 19.708], [10.562, 4.746, 14.998], [7.815, 6.92, 15.482], [6.697, 1.441, 16.314], [3.775, 2.963, 14.17], [3.423, 7.146, 16.005], [4.921, 10.32, 19.889], [1.44, 5.487, 15.162], [9.481, 5.703, 15.491], [8.18, 5.55, 19.822], [3.673, 7.687, 17.47], [9.828, 5.45, 21.902], [5.951, 9.384, 13.198], [10.422, 0.674, 14.858], [3.99, 4.692, 15.239], [6.308, 2.932, 16.132], [9.971, 9.558, 18.963], [6.549, 0.792, 14.907], [3.356, 10.294, 15.191], [3.203, 9.122, 17.565], [10.52, 3.463, 15.778], [2.807, 6.88, 18.41], [6.63, 0.051, 22.048], [4.184, 4.118, 12.708], [1.133, 8.695, 15.07], [1.53, 10.305, 14.784], [7.788, 6.974, 17.264], [4.83, 3.771, 17.241]]}, "run_times": ["melt and quench of 2 cells with the learned potential PET-MAD, 64 runs (174 atoms): 2,265 to 5,448 s each on 4 vCPUs (AMD EPYC, Intel Xeon).", "r²SCAN relaxation, 127 runs (174 atoms): 117 to 1,138 s each on 16 vCPUs (AMD EPYC, Intel Xeon).", "HSE06 single point, 4 runs (174 atoms): 547 to 857 s each on 16 vCPUs (AMD EPYC)."]}